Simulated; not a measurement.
{"formula": "Ag2Al2TeSe3", "space_group": "C2", "property": "infrared spectrum", "method": {"name": "r²SCAN+rVV10, from the harmonic vibrations at Γ and the Born charges, with the response to a field in r²SCAN", "program": "dft", "known_error": "In our tests of r²SCAN on 200 measured infrared and Raman lines of 41 crystals, half of the frequencies were within 1.6% and nine in ten within 7%, soft ones worst, but no intensity was compared with a measurement."}, "notes": ["By symmetry, the optical modes are 10A + 11B, seen in both Raman and infrared spectra.", "Only a few kinds of bond are examined in naming a mode's motion, so it may also stretch others.", "The lines are at their harmonic, transverse frequencies. Stability away from Γ wasn't calculated. Intensities are areas, averaged over directions and for a mole of the formula as it's written. A relative one has the largest as 100. Brackets give the direction of the field that is absorbed. Only the main shares of the kinetic energy are given.", "The values leave out spin–orbit coupling.", "The remaining notes are on the crystal's structure and ground state.", "r²SCAN+rVV10 puts Cu's and Ag's filled d levels too high, so such a compound's gap is typically 0.6 to 1.1 eV too narrow, and can close."], "caution": "Some of these results are doubtful; see the notes after them.", "values": {"infrared_active_lines": 21, "strongest_line_cm-1": 313, "its_intensity_km_per_mol": 471, "total_intensity_km_per_mol": 1997, "highest_polar_longitudinal_frequency_cm-1": 382, "lines": [{"frequency_cm-1": 23, "symmetry": "B (⊥ b)", "relative_intensity": 0, "raman_active": true, "kinetic_energy": "Ag 64%, Se 21%"}, {"frequency_cm-1": 27, "symmetry": "A (∥ b)", "relative_intensity": 0, "raman_active": true, "kinetic_energy": "Ag 64%, Se 26%"}, {"frequency_cm-1": 55, "symmetry": "A (∥ b)", "relative_intensity": 0, "raman_active": true, "kinetic_energy": "Ag 84%"}, {"frequency_cm-1": 59, "symmetry": "B (⊥ b)", "relative_intensity": 0, "raman_active": true, "kinetic_energy": "Ag 47%, Se 23%, Te 15%"}, {"frequency_cm-1": 85, "symmetry": "B (⊥ b)", "relative_intensity": 2, "raman_active": true, "kinetic_energy": "Ag 39%, Te 25%, Se 23%"}, {"frequency_cm-1": 91, "symmetry": "A (∥ b)", "relative_intensity": 3, "raman_active": true, "kinetic_energy": "Ag 43%, Se 42%"}, {"frequency_cm-1": 133, "symmetry": "A (∥ b)", "relative_intensity": 3, "raman_active": true, "kinetic_energy": "Te 44%, Ag 28%, Se 20%"}, {"frequency_cm-1": 137, "symmetry": "B (⊥ b)", "relative_intensity": 4, "raman_active": true, "kinetic_energy": "Te 64%, Ag 25%"}, {"frequency_cm-1": 142, "symmetry": "B (⊥ b)", "relative_intensity": 5, "raman_active": true, "kinetic_energy": "Se 53%, Ag 27%"}, {"frequency_cm-1": 147, "symmetry": "B (⊥ b)", "relative_intensity": 6, "raman_active": true, "kinetic_energy": "Se 91%"}, {"frequency_cm-1": 150, "symmetry": "A (∥ b)", "relative_intensity": 5, "raman_active": true, "kinetic_energy": "Se 65%, Ag 28%"}, {"frequency_cm-1": 158, "symmetry": "B (⊥ b)", "relative_intensity": 8, "raman_active": true, "kinetic_energy": "Se 74%, Ag 23%"}, {"frequency_cm-1": 158, "symmetry": "A (∥ b)", "relative_intensity": 0, "raman_active": true, "kinetic_energy": "Se 69%, Ag 17%"}, {"frequency_cm-1": 170, "symmetry": "A (∥ b)", "relative_intensity": 0, "raman_active": true, "kinetic_energy": "Se 93%"}, {"frequency_cm-1": 201, "symmetry": "B (⊥ b)", "relative_intensity": 0, "raman_active": true, "kinetic_energy": "Se 81%, Te 16%"}, {"frequency_cm-1": 313, "symmetry": "B (⊥ b)", "relative_intensity": 100, "raman_active": true, "kinetic_energy": "Al 77%"}, {"frequency_cm-1": 331, "symmetry": "A (∥ b)", "relative_intensity": 3, "raman_active": true, "kinetic_energy": "Al 84%", "motion": "stretches Al–Se"}, {"frequency_cm-1": 338, "symmetry": "B (⊥ b)", "relative_intensity": 88, "raman_active": true, "kinetic_energy": "Al 73%, Se 27%", "motion": "stretches Al–Se"}, {"frequency_cm-1": 341, "symmetry": "A (∥ b)", "relative_intensity": 94, "raman_active": true, "kinetic_energy": "Al 82%, Se 16%", "motion": "stretches Al–Se"}, {"frequency_cm-1": 357, "symmetry": "B (⊥ b)", "relative_intensity": 69, "raman_active": true, "kinetic_energy": "Al 87%", "motion": "stretches Al–Se"}, {"frequency_cm-1": 358, "symmetry": "A (∥ b)", "relative_intensity": 34, "raman_active": true, "kinetic_energy": "Al 89%", "motion": "stretches Al–Se"}]}, "structure": {"cell": {"a": 12.573, "b": 6.013, "c": 6.137, "beta": 117.71}, "sites": [["Ag", "4c", 0.133, 0, 0.873], ["Al", "4c", 0.129, 0.5251, 0.3892], ["Te", "2a", 0, 0.2886, 0], ["Se", "2b", 0, 0.7369, 0.5], ["Se", "4c", 0.2495, 0.2697, 0.7107]], "relaxed_in": "r²SCAN+rVV10", "starting_structure": "a calculated one from the Open Quantum Materials Database"}, "ground_state": {"method": "r²SCAN+rVV10", "program": "dft", "energy_above_hull_meV_per_atom": 29, "magnetic_order": "none"}, "notes_on_the_results": {"notes": ["The second strongest line, at 341 cm⁻¹, is 94% as strong as the strongest, so a small error could make them change places.", "The Born charges, as means over directions and each element's atoms, are 1.12 for Ag, 2.55 for Al, −1.50 for Te and −1.95 for Se. A line's dipole needn't follow from the mean Born charges, since their principal values run from −2.18 to −0.99 for Te and from −2.70 to −1.29 for Se."]}, "run_times": {"this_property": ["r²SCAN+rVV10 finite-difference Γ-point phonons with their ground state (8 atoms, 75 k-points): 63 s on 16 vCPUs (AMD EPYC).", "r²SCAN DFPT permittivity and Born charges with their ground state (8 atoms, 75 k-points, 7×7×7 k-mesh for the density and further k-points of its own for the field's response): 63 s on 16 vCPUs (AMD EPYC).", "Together these used 34 vCPU-minutes."]}}